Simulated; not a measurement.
{"material": "amorphous SiO₂/largely crystalline HfO₂ with an oxide layer of 75% Zr and 25% Sr", "family": "dipole layers between amorphous silica and largely crystalline hafnia", "design": {"dopant": "Sr", "codopant": "Zr", "share": 75}, "added_cations_1e14_per_cm2": {"Sr": 1.81, "Zr": 5.44}, "method": "Learned potentials made this structure. NEP89 quenched the two films, and PET-MAD relaxed them, and then, with every mass set to 25 u, melted the middle of the stack at 5000 K, held it at 3200 K for 4.5 ps, cooled it to 1400 K in 9 ps and then to 100 K, and relaxed it. r²SCAN at 500 eV (PAW, Γ point, dipole correction) then relaxed it for up to 12 steps, towards 0.12 eV/Å. Atoms tagged 0 stayed where the potentials put them, and those tagged 2 moved as one body. The undoped stacks' and crystalline oxides' values were calculated beforehand in the DFT code, with the same PAW files. A threshold shift is the vacuum step of a blank, which is the same stack with a layer of HfO₂, less this stack's.", "check_against_measurements": "This method missed its check: for six elements, differences between mean shifts were 0.32 V off, where 0.25 was allowed and predicting no change gives 0.44. That supports a large change's direction, and not its size. The other quantities are unchecked. Measured with Sr alone, in other stacks: the most negative of five caps of unknown dose (Kirsch et al., Applied Physics Letters, 2008), whose shifts were 0.25 to 0.6 V in size (Sivasubramani et al., VLSI Symposium 2007). No measured shift was compared for Zr.", "limits": "There is no silicon channel, gate metal or fixed charge, and the layer was put at the interface by hand. The potentials have no explicit long-range electrostatics. PET-MAD's energies favour large dipoles more than r²SCAN's do, so it probably exaggerates differences between layers. The slab's free faces can set its gap. The melt's height is fixed by an assumed volume for each oxide, which the added thickness mostly repeats.", "note": "This is one small glass. Its step scatters from glass to glass by 0.6 to 1.2 V, depending on the layer, so only the mean of many is a prediction. A state's shares are as the DFT code divides it among the atoms, and another division would give other shares.", "zero_of_the_shifts": "The blank only adds HfO₂ to HfO₂, which should shift nothing, yet its vacuum step lies 0.26 ± 0.05 V from that of the stack with no layer, for an unknown cause. So the zero of these shifts is unsure by about that much, and those from the blank were mostly more negative than the measured ones.", "threshold_shift_of_all_cells_V": {"mean": -0.429, "standard_error": 0.064, "cells": 127, "mean_from_the_stack_with_no_layer": -0.161}, "r2SCAN": {"vacuum_step_hafnia_less_silica_eV": -1.394, "slab_gap_eV": 3.986, "highest_filled_state_shares": {"O": 0.94, "Si": 0.0, "Hf": 0.05, "Sr": 0.0, "Zr": 0.0}, "lowest_empty_state_shares": {"O": 0.34, "Si": 0.0, "Hf": 0.08, "Sr": 0.01, "Zr": 0.56}, "threshold_shift_V": 0.223, "largest_force_left_eV_per_angstrom": 0.463, "dopants": {"Sr": {"effective_coordination_number": 6.58, "oxygen_bond_angstrom": 2.629, "share_of_its_oxygens_on_Si": 0.62, "share_of_its_oxygens_on_Hf": 0.54}, "Zr": {"effective_coordination_number": 4.55, "oxygen_bond_angstrom": 2.043, "share_of_its_oxygens_on_Si": 0.4, "share_of_its_oxygens_on_Hf": 0.56}}, "Si_O_Si_bridges": 41, "oxygens_on_one_Si": 16, "O_O_bonds": 0}, "structure_from_the_learned_potentials": {"cell_angstrom": [10.5, 10.5, 29.0], "elements": "O O O O O Si Si O O O O O O O Si O O Si O O O Si Si Si Si O O Si O O O Si O Si O O O O O O O Si O O O Si O Si O O Si Si O O Si O Si O O Si Si O O O Si O Si O O Si O Si Hf Hf Hf Hf Hf O O O O Hf O O Hf O Hf Hf Hf O O O O Hf O Hf O O O O O O O O O O O O O O O Hf Hf O Hf O Hf O O O Hf O Hf O O O O Hf O Hf O Hf Hf Hf O O O O O O O O O Hf O Sr O O O O O Zr Zr Zr Zr O O O Zr O Sr O O Zr O O", "tags": "1110111100111110000111101000101100000110110110000100000100101100011000012121212121222121221112221112222122112112122122121111221111112122122122111111111111111111111111", "positions_angstrom": [[2.863, 6.917, 13.12], [2.301, 7.893, 10.622], [2.257, 4.686, 9.978], [6.349, 4.383, 5.749], [7.027, 8.844, 9.464], [1.728, 7.155, 11.957], [1.613, 4.015, 11.362], [1.036, 5.694, 11.742], [3.03, 7.819, 6.102], [0.044, 4.913, 8.48], [10.416, 0.367, 9.84], [7.575, 4.126, 16.686], [7.729, 7.17, 11.421], [7.693, 4.708, 11.172], [3.192, 0.545, 14.101], [4.617, 9.996, 6.27], [5.6, 1.878, 5.756], [1.66, 4.864, 8.536], [2.139, 3.711, 7.504], [9.125, 10.216, 20.093], [4.422, 0.106, 15.044], [7.885, 3.122, 10.735], [2.463, 9.017, 9.438], [7.954, 4.515, 6.014], [6.72, 5.99, 10.818], [3.749, 8.804, 8.451], [10.024, 2.492, 7.435], [2.183, 3.877, 5.883], [6.765, 2.863, 9.635], [4.959, 3.397, 7.829], [2.334, 9.675, 13.903], [9.118, 4.643, 16.24], [3.728, 3.622, 5.453], [8.817, 10.15, 6.15], [9.662, 0.844, 5.418], [1.021, 2.878, 5.288], [1.15, 9.013, 8.448], [5.392, 5.902, 11.679], [6.476, 6.358, 9.25], [2.187, 6.271, 7.941], [0.51, 3.58, 12.591], [4.195, 2.554, 11.916], [5.723, 0.973, 8.228], [9.526, 8.418, 9.895], [2.441, 10.475, 10.189], [6.803, 7.678, 8.301], [1.872, 5.429, 5.474], [10.202, 9.527, 8.932], [5.679, 7.827, 7.132], [3.716, 1.195, 12.674], [5.149, 3.364, 6.201], [10.038, 2.383, 5.808], [9.385, 9.998, 7.651], [8.171, 4.303, 7.629], [5.798, 0.552, 6.646], [4.415, 2.254, 10.324], [9.48, 3.697, 8.377], [8.848, 3.365, 5.268], [0.765, 0.675, 12.256], [4.233, 8.568, 6.937], [8.108, 8.581, 10.685], [9.257, 3.145, 9.872], [7.244, 10.468, 6.267], [8.555, 5.945, 5.497], [9.135, 7.288, 6.216], [1.493, 2.492, 10.57], [5.389, 2.361, 9.016], [8.223, 7.359, 7.575], [0.26, 7.228, 6.394], [1.817, 6.752, 6.43], [8.934, 8.699, 5.415], [1.19, 0.931, 10.69], [0.998, 1.402, 23.296], [5.548, 5.343, 19.696], [3.592, 3.152, 22.211], [5.304, 8.67, 19.483], [8.841, 6.652, 22.188], [3.901, 3.013, 20.048], [2.476, 4.9, 21.916], [6.44, 3.498, 19.529], [7.721, 4.902, 21.903], [2.663, 2.826, 18.531], [4.963, 3.156, 23.685], [7.405, 10.146, 23.721], [6.257, 1.4, 23.307], [1.026, 9.708, 19.482], [3.593, 6.653, 22.208], [5.727, 0.453, 16.5], [8.839, 10.151, 22.187], [2.15, 3.149, 23.732], [10.246, 3.659, 15.576], [3.855, 6.419, 20.008], [9.052, 6.092, 15.588], [6.258, 4.901, 23.305], [10.207, 3.151, 23.663], [1.002, 4.899, 23.298], [1.375, 9.577, 16.607], [2.344, 6.916, 16.135], [3.781, 10.274, 20.014], [5.002, 1.408, 21.726], [5.003, 8.402, 21.724], [7.406, 6.652, 23.719], [2.148, 6.652, 23.725], [5.833, 9.22, 17.522], [7.722, 8.401, 21.9], [10.25, 1.405, 21.706], [6.519, 7.024, 19.443], [2.194, 1.634, 14.79], [10.25, 8.406, 21.708], [4.019, 1.205, 17.904], [7.889, 2.092, 11.952], [6.259, 8.399, 23.303], [9.937, 8.484, 19.501], [7.406, 3.153, 23.721], [1.002, 8.403, 23.296], [5.075, 5.566, 17.709], [3.591, 10.155, 22.208], [4.962, 10.155, 23.68], [9.573, 4.555, 17.871], [2.147, 10.152, 23.729], [10.433, 5.005, 19.602], [9.208, 6.632, 20.068], [10.404, 1.309, 19.573], [6.333, 10.218, 20.04], [10.208, 6.653, 23.662], [4.962, 6.653, 23.684], [3.54, 8.317, 18.24], [5.323, 1.364, 19.657], [9.102, 3.011, 20.009], [4.866, 4.244, 16.033], [5.557, 5.724, 14.865], [7.939, 2.948, 18.297], [8.839, 3.152, 22.188], [2.534, 10.068, 18.237], [2.474, 1.404, 21.913], [10.25, 4.9, 21.71], [1.111, 3.325, 19.678], [2.477, 8.405, 21.915], [5.0, 4.906, 21.725], [6.611, 1.484, 18.04], [10.206, 10.157, 23.662], [7.721, 1.401, 21.91], [9.128, 8.777, 17.664], [10.005, 9.855, 13.026], [3.007, 4.295, 17.326], [7.062, 7.095, 16.797], [8.378, 9.597, 11.917], [1.138, 6.434, 18.935], [1.413, 1.314, 18.187], [7.522, 0.176, 15.626], [9.312, 1.38, 17.819], [2.923, 6.398, 17.964], [0.512, 2.458, 14.203], [9.333, 10.292, 16.361], [4.268, 5.439, 13.313], [9.965, 8.929, 14.866], [3.5, 4.222, 14.683], [0.533, 8.027, 12.724], [7.039, 2.381, 13.823], [9.698, 0.933, 14.39], [9.325, 5.642, 13.064], [3.122, 3.814, 12.115], [8.078, 3.84, 14.078], [1.485, 8.321, 15.065], [5.461, 3.185, 12.724], [5.731, 2.467, 15.54]]}, "structure_after_r2SCAN": {"cell_angstrom": [10.5, 10.5, 29.0], "elements": "O O O O O Si Si O O O O O O O Si O O Si O O O Si Si Si Si O O Si O O O Si O Si O O O O O O O Si O O O Si O Si O O Si Si O O Si O Si O O Si Si O O O Si O Si O O Si O Si Hf Hf Hf Hf Hf O O O O Hf O O Hf O Hf Hf Hf O O O O Hf O Hf O O O O O O O O O O O O O O O Hf Hf O Hf O Hf O O O Hf O Hf O O O O Hf O Hf O Hf Hf Hf O O O O O O O O O Hf O Sr O O O O O Zr Zr Zr Zr O O O Zr O Sr O O Zr O O", "tags": "1110111100111110000111101000101100000110110110000100000100101100011000012121212121222121221112221112222122112112122122121111221111112122122122111111111111111111111111", "positions_angstrom": [[2.788, 7.125, 13.128], [2.352, 7.943, 10.586], [2.343, 4.718, 9.938], [6.349, 4.383, 5.749], [7.004, 8.855, 9.444], [1.718, 7.223, 11.882], [1.722, 4.018, 11.306], [1.17, 5.712, 11.698], [3.03, 7.819, 6.102], [0.044, 4.913, 8.48], [10.403, 0.366, 9.836], [7.275, 4.177, 16.449], [7.679, 7.186, 11.398], [7.669, 4.71, 11.168], [3.01, 0.517, 13.961], [4.617, 9.996, 6.27], [5.6, 1.878, 5.756], [1.66, 4.864, 8.536], [2.139, 3.711, 7.504], [9.044, 10.237, 19.767], [4.198, -0.066, 14.882], [7.898, 3.123, 10.739], [2.47, 9.064, 9.412], [7.954, 4.515, 6.014], [6.69, 5.987, 10.795], [3.749, 8.804, 8.451], [10.024, 2.492, 7.435], [2.183, 3.877, 5.883], [6.757, 2.813, 9.681], [4.959, 3.397, 7.829], [1.997, 9.758, 13.693], [8.892, 4.497, 15.775], [3.728, 3.622, 5.453], [8.817, 10.15, 6.15], [9.662, 0.844, 5.418], [1.021, 2.878, 5.288], [1.15, 9.013, 8.448], [5.339, 5.856, 11.613], [6.471, 6.35, 9.229], [2.187, 6.271, 7.941], [0.572, 3.634, 12.497], [4.244, 2.474, 11.874], [5.723, 0.973, 8.228], [9.508, 8.415, 9.883], [2.425, 10.523, 10.147], [6.803, 7.678, 8.301], [1.872, 5.429, 5.474], [10.202, 9.527, 8.932], [5.679, 7.827, 7.132], [3.584, 1.152, 12.566], [5.149, 3.364, 6.201], [10.038, 2.383, 5.808], [9.385, 9.998, 7.651], [8.171, 4.303, 7.629], [5.798, 0.552, 6.646], [4.378, 2.203, 10.266], [9.48, 3.697, 8.377], [8.848, 3.365, 5.268], [0.725, 0.854, 12.18], [4.233, 8.568, 6.937], [8.082, 8.594, 10.662], [9.258, 3.161, 9.867], [7.244, 10.468, 6.267], [8.555, 5.945, 5.497], [9.135, 7.288, 6.216], [1.497, 2.555, 10.437], [5.386, 2.355, 9.01], [8.223, 7.359, 7.575], [0.26, 7.228, 6.394], [1.817, 6.752, 6.43], [8.934, 8.699, 5.415], [1.188, 1.006, 10.621], [0.934, 1.4, 22.969], [5.518, 5.376, 19.41], [3.528, 3.15, 21.884], [5.238, 8.65, 19.169], [8.776, 6.65, 21.861], [3.784, 2.969, 19.73], [2.412, 4.899, 21.589], [6.334, 3.491, 19.247], [7.657, 4.901, 21.576], [2.585, 2.806, 18.195], [4.899, 3.154, 23.358], [7.341, 10.145, 23.394], [6.193, 1.399, 22.98], [0.958, 9.646, 19.185], [3.529, 6.652, 21.882], [5.571, 0.415, 16.242], [8.774, 10.15, 21.86], [2.085, 3.148, 23.406], [10.381, 3.707, 15.533], [3.829, 6.457, 19.7], [8.932, 6.014, 15.243], [6.194, 4.9, 22.978], [10.143, 3.15, 23.336], [0.938, 4.898, 22.971], [1.27, 9.481, 16.375], [2.255, 6.829, 15.855], [3.712, 10.249, 19.7], [4.938, 1.406, 21.399], [4.939, 8.4, 21.398], [7.342, 6.65, 23.392], [2.084, 6.651, 23.398], [5.842, 9.211, 17.211], [7.658, 8.4, 21.574], [10.185, 1.404, 21.38], [6.502, 7.042, 19.211], [2.14, 1.665, 14.723], [10.186, 8.404, 21.381], [3.946, 1.169, 17.593], [8.102, 2.141, 11.98], [6.195, 8.398, 22.976], [9.838, 8.504, 19.199], [7.342, 3.151, 23.394], [0.937, 8.401, 22.969], [5.081, 5.646, 17.442], [3.527, 10.153, 21.881], [4.898, 10.153, 23.353], [9.274, 4.539, 17.554], [2.083, 10.151, 23.402], [10.3, 4.976, 19.218], [9.166, 6.635, 19.733], [10.322, 1.328, 19.242], [6.25, 10.205, 19.737], [10.144, 6.651, 23.336], [4.898, 6.652, 23.358], [3.506, 8.306, 17.894], [5.242, 1.342, 19.352], [9.01, 2.994, 19.695], [5.01, 4.252, 15.844], [5.592, 5.795, 14.664], [7.817, 2.965, 18.018], [8.775, 3.151, 21.861], [2.45, 10.024, 17.944], [2.41, 1.403, 21.586], [10.186, 4.899, 21.383], [1.003, 3.311, 19.293], [2.413, 8.404, 21.588], [4.936, 4.905, 21.398], [6.528, 1.458, 17.742], [10.142, 10.156, 23.335], [7.657, 1.4, 21.583], [9.01, 8.779, 17.369], [10.037, 9.913, 12.876], [3.117, 4.272, 17.063], [7.099, 7.071, 16.544], [8.346, 9.644, 11.855], [1.108, 6.293, 18.568], [1.341, 1.267, 17.898], [7.359, 0.316, 15.197], [9.214, 1.379, 17.49], [2.9, 6.358, 17.656], [0.48, 2.51, 14.101], [9.153, 10.305, 16.09], [4.179, 5.594, 13.261], [9.825, 8.925, 14.658], [3.6, 4.229, 14.511], [0.419, 8.01, 12.539], [7.166, 2.132, 13.815], [9.658, 0.952, 14.268], [9.379, 5.638, 12.854], [3.228, 3.792, 12.053], [8.347, 3.608, 14.282], [1.356, 8.243, 14.845], [5.623, 2.852, 12.611], [5.682, 2.387, 15.287]]}, "run_times": ["melt and quench of 2 cells with the learned potential PET-MAD, 64 runs (166 atoms): 2,000 to 5,212 s each on 4 vCPUs (AMD EPYC, Intel Xeon).", "r²SCAN relaxation, 128 runs (166 atoms): 101 to 847 s each on 16 vCPUs (AMD EPYC, Intel Xeon).", "HSE06 single point, 4 runs (166 atoms): 490 to 643 s each on 16 vCPUs (AMD EPYC)."]}